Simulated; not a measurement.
{"formula": "Bi14O16(SeO4)5", "space_group": "C2", "property": "spontaneous polarisation and its reversal", "method": {"name": "r²SCAN, by the Berry phase along a path from a relaxed non-polar structure, at 0 K", "program": "The DFT code, with our own scripts for that structure, the path, the branch and the barrier", "known_error": "In our tests on 22 ferroelectric phases, the polarisation at 0 K was typically 28% from the one measured at finite temperature and usually too high, by half or more in all five with barriers under 5 meV per atom. At worst it was 6.6 times the measured one in SrBi₂Ta₂O₉ and 3.5 times in Sn₂P₂S₆, or 1.9 and 2.3 times other published values, which we took up only after seeing those misses. No measurement tests the barrier or the field."}, "notes": ["The polarisation by this route is the change from the reference, a non-polar structure halfway to the reversed crystal, on the one branch that the Berry phase follows over 11 points of a path from there to the crystal, which are interpolated and not relaxed. It is the charge that this route carries, and one that moves other atoms, or turns whole molecules, can give another size or the opposite sign.", "The reference was relaxed with its symmetry held, and is given with its own axes, origin and order of sites.", "The reference is the top of the path. Another route could be easier.", "References were sought only in the crystal's primitive cell. An antipolar order that needs a larger cell wasn't tried, and could lie far lower, even below the crystal.", "Where a cation has a lone pair, as Pb, Bi and Sn can, r²SCAN can greatly overstate the polar distortion, as it did in PbTiO₃ and Sn₂P₂S₆.", "Spin–orbit coupling, which the path leaves out, may narrow the gap along it, and if it closes the gap the polarisation doesn't hold.", "The remaining notes are on the crystal's structure and ground state.", "With spin–orbit coupling a gap in r²SCAN is usually too narrow, so it needn't be nearer the real one than the gap without."], "caution": "Some of these results are doubtful; see the notes after them.", "structure": {"cell": {"a": 35.095, "b": 5.72, "c": 8.316, "beta": 101.44}, "sites": [["Bi", "4c", 0.0262, 0.0028, 0.3217], ["Bi", "4c", 0.0513, 0.499, 0.6129], ["Bi", "4c", 0.1021, 0.4945, 0.2621], ["Bi", "4c", 0.1314, 0.9895, 0.5538], ["Bi", "4c", 0.1788, 0.0031, 0.2172], ["Bi", "4c", 0.2107, 0.5707, 0.5323], ["Bi", "4c", 0.2441, 0, 0.8178], ["Se", "2a", 0, 0.4949, 0], ["Se", "4c", 0.0796, 0.0038, 0.938], ["Se", "4c", 0.1682, 0.5238, 0.893], ["O", "2b", 0, 0.2317, 0.5], ["O", "2b", 0, 0.7249, 0.5], ["O", "4c", 0.0132, 0.3366, 0.8538], ["O", "4c", 0.0356, 0.6575, 0.1016], ["O", "4c", 0.0443, 0.8658, 0.8116], ["O", "4c", 0.0669, 0.1319, 0.0991], ["O", "4c", 0.0732, 0.2731, 0.4307], ["O", "4c", 0.0778, 0.7592, 0.4444], ["O", "4c", 0.0967, 0.1939, 0.823], ["O", "4c", 0.1139, 0.8183, 0.0203], ["O", "4c", 0.1344, 0.5819, 0.7304], ["O", "4c", 0.1479, 0.2227, 0.3695], ["O", "4c", 0.1519, 0.7395, 0.3828], ["O", "4c", 0.1575, 0.4089, 0.0602], ["O", "4c", 0.1938, 0.7643, 0.9525], ["O", "4c", 0.1997, 0.9244, 0.6181], ["O", "4c", 0.1992, 0.3426, 0.8296], ["O", "4c", 0.2295, 0.7376, 0.3308], ["O", "4c", 0.232, 0.2197, 0.3066]], "relaxed_in": "r²SCAN", "starting_structure": "a guess, made by putting other elements into another crystal's structure, and relaxing or resizing it with learned potentials"}, "values": {"spontaneous_polarisation_μC_per_cm2": null, "switching_barrier_upper_bound_meV_per_atom": 113, "polar_well_depth_upper_bound_meV_per_atom": 113, "ideal_switching_field_upper_bound_MV_per_cm": null, "polarisation_by_this_route_μC_per_cm2": 8.7, "its_components_along_the_axes_μC_per_cm2": {"b": -8.7}, "quanta_between_branches_μC_per_cm2": {"b": 11.2}, "shifts_along_the_polarisation_Å": {"Bi1": 0.13, "Bi2": 0.15, "Bi3": 0.18, "Bi4": 0.21, "Bi5": 0.13, "Bi6": -0.26, "Bi7": 0.14, "Se1": 0.17, "Se2": 0.12, "Se3": 0.01, "O1": 0.2, "O2": 0.34, "O3": -0.42, "O4": -0.76, "O5": -0.45, "O6": -0.61, "O7": 0.01, "O8": 0.09, "O9": 0.31, "O10": -0.09, "O11": -0.32, "O12": 0.32, "O13": 0.19, "O14": 0.67, "O15": 0.03, "O16": 0.58, "O17": -0.35, "O18": 0.2, "O19": 0.34}, "reference_band_gap_eV": 0.71, "reference_energy_above_the_crystal_meV_per_atom": 113, "reference_structure": {"space_group": "C2/m", "cell": {"a": 35.517, "b": 5.463, "c": 8.284, "beta": 99.63}, "sites": [["Bi", "4i", 0.0508, 0, 0.6468], ["Bi", "4i", 0.1012, 0, 0.2928], ["Bi", "4i", 0.2036, 0, 0.5048], ["Bi", "4i", 0.2566, 0, 0.1857], ["Bi", "4i", 0.3222, 0, 0.7738], ["Bi", "4i", 0.3663, 0, 0.4089], ["Bi", "4i", 0.4698, 0, 0.6599], ["Se", "2a", 0, 0, 0], ["Se", "4i", 0.1684, 0, 0.9132], ["Se", "4i", 0.433, 0, 0.0747], ["O", "4h", 0, 0.2588, 0.5], ["O", "4i", 0.0338, 0, 0.1701], ["O", "4i", 0.1454, 0, 0.068], ["O", "4i", 0.1457, 0, 0.7219], ["O", "4i", 0.299, 0, 0.3842], ["O", "4i", 0.418, 0, 0.8742], ["O", "8j", 0.0229, 0.2623, 0.8874], ["O", "8j", 0.0792, 0.2497, 0.4697], ["O", "8j", 0.0899, 0.2767, 0.8398], ["O", "8j", 0.1515, 0.2473, 0.4001], ["O", "8j", 0.1963, 0.2446, 0.9376], ["O", "8j", 0.224, 0.2468, 0.3223]]}}, "ground_state": {"method": "r²SCAN", "program": "dft", "energy_above_hull_meV_per_atom": 0, "magnetic_order": "none"}, "notes_on_the_results": {"notes": ["The polarisation is given as this route's and not as the crystal's, since the route carries so little charge for its barrier that a field is unlikely to drive it.", "The shifts of the crystal's sites run from the reference to the crystal, and are measured from the mean of the O atoms. The largest shift in any direction is 1.57 Å, of O.", "No switching field is given, since the polarisation, as interpolated over 8 even steps, grows only slowly along part of the path, or falls there.", "The path has a gap at every point that was calculated.", "The remaining notes are on the crystal's structure and ground state.", "The ground state's band edges weren't searched for again with spin–orbit coupling, so its gap with that may be too wide.", "Without spin–orbit coupling, a wide gap in r²SCAN of an oxide of Bi is typically within about 10% of the measured edge of absorption."]}, "run_times": {"this_property": ["r²SCAN relaxation, 4 runs (55 atoms): from 26 s (36 k-points, 2 steps) to 77 s (15 k-points, 18 steps) on 16 vCPUs (AMD EPYC), summing to 3.0 min.", "r²SCAN single point, 2 runs (55 atoms, 60 k-points): 33 to 35 s each on 16 vCPUs (AMD EPYC).", "r²SCAN single point with band energies, 2 runs (55 atoms, 40 k-points): 44 s (bands at 20 k-points) and 57 s (bands at 64 k-points) on 16 vCPUs (AMD EPYC).", "r²SCAN single point with Berry-phase polarisation, 14 runs (55 atoms, 75 k-points): 50 to 69 s each on 16 vCPUs (AMD EPYC), summing to 14 min.", "Together these used 5.4 vCPU-hours."]}}